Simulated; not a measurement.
{"formula": "K2NaPuO5", "space_group": "Immm", "property": "effective masses", "method": {"name": "r²SCAN without spin–orbit coupling or phonons, as the bare bands' conductivity masses, averaged over each edge's carriers at 300 K", "program": "The DFT code and BoltzTraP2 26.3.1"}, "notes": ["A carrier's mass is the harmonic mean over directions.", "The distance to the next band is the least at one k-point, among the states within 0.1 eV of the edge.", "The moments are held in their order, which a real crystal may have lost at 300 K. Another order, even of nearly the same energy, can halve or double a heavy mass.", "Values are capped at 50 mₑ. A heavier mass is only rough, and the interpolation's noise can make it far too light.", "In reality an actinide's 5f bands are much changed by spin–orbit coupling and by correlation, which are left out, so the figures for any edge that is made of them are only a rough guide.", "The remaining notes are on the crystal's structure and ground state.", "A partly filled 5f shell has several states in r²SCAN, and a calculation can end in one that is up to 0.1 eV per atom above the lowest, with another gap and another ranking of the magnetic orders.", "r²SCAN puts the filled 5f levels of plutonium too high and the empty ones too low, so the real gap may be much wider than r²SCAN's, as it was by 1.5 to 2 eV in our tests of three dioxides.", "With spin–orbit coupling a gap in r²SCAN is usually too narrow, so it needn't be nearer the real one than the gap without.", "r²SCAN can choose the wrong magnetic order, or give one to a crystal that really has none."], "caution": "Some of these results are doubtful; see the notes after them.", "values": {"electron_mass_mₑ": 4.7, "electron_masses_by_direction_mₑ": {"along a": 1.9, "along b": 8.3, "along c": "over 50"}, "electron_density_of_states_mass_mₑ": 9.1, "effective_density_of_conduction_states_at_300_K_per_cm3": 6.9e+20, "distance_to_the_next_conduction_band_of_its_spin_eV": 0.0, "hole_mass_mₑ": 4.5, "hole_masses_by_direction_mₑ": {"along b": 2.6, "along a": 4.9, "along c": 12}, "hole_density_of_states_mass_mₑ": 6.9, "effective_density_of_valence_states_at_300_K_per_cm3": 4.6e+20, "distance_to_the_next_valence_band_of_its_spin_eV": 0.21}, "structure": {"cell": {"a": 4.256, "b": 5.862, "c": 12.452}, "sites": [["K", "4i", 0, 0, 0.2797], ["Na", "2b", 0, 0.5, 0.5], ["Pu", "2d", 0.5, 0, 0.5], ["O", "2c", 0.5, 0.5, 0], ["O", "8l", 0, 0.2693, 0.1105]], "relaxed_in": "r²SCAN", "starting_structure": "a calculated one from the Alexandria database"}, "ground_state": {"method": "r²SCAN", "program": "dft", "energy_above_hull_meV_per_atom": 68, "magnetic_order": "antiferromagnetic"}, "notes_on_the_results": {"notes": ["Electrons: 1.93 mₑ along a, 8.34 along b and 1900 along c, with a harmonic mean of 4.70. Their density-of-states mass, with all bands and valleys, is 9.08 mₑ. At the edge's own wavevector, the next band of its spin lies 0.20 eV higher. Among the states within 0.1 eV of the edge, that vertical distance falls to zero.", "The gap of these bands, 1.84 eV, is well under HSE06's, 3.19, so their edges may be other states than the real ones, or have other shapes.", "The magnetic cell is twice as large as the crystal's primitive cell. That folds the bands, so the next band can be the same one, brought from another wavevector.", "The remaining notes are on the crystal's structure and ground state.", "The ground state's moments on plutonium are the spins alone, without the orbital moments that spin–orbit coupling brings. The real moments on plutonium, and their order, may be quite different, or they may vanish."], "on_the_method": {"known_error": "We have no test on magnets or on bands as narrow as its electrons' and holes', whose masses depend strongly on the functional, and whose real carriers often hop as small polarons."}}, "run_times": {"this_property": ["r²SCAN single point with band energies, 5 runs (18 atoms, 150 k-points, spin-polarised): from 28 s (bands at 60 k-points) to 92 s (bands at 320 k-points) on 16 vCPUs, summing to 4.5 min.", "BoltzTraP2, band interpolation and Boltzmann transport (18 atoms, 20 bands, 391 irreducible k-points): 9 s on 4 vCPUs (AMD EPYC).", "Together these used 73 vCPU-minutes."]}}